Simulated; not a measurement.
{"material": "amorphous SiO₂/largely crystalline HfO₂ with an oxide layer of 75% Ca and 25% La", "family": "dipole layers between amorphous silica and largely crystalline hafnia", "design": {"dopant": "La", "codopant": "Ca", "share": 75}, "added_cations_1e14_per_cm2": {"Ca": 5.44, "La": 1.81}, "method": "Learned potentials made this structure. NEP89 quenched the two films, and PET-MAD relaxed them, and then, with every mass set to 25 u, melted the middle of the stack at 5000 K, held it at 3200 K for 4.5 ps, cooled it to 1400 K in 9 ps and then to 100 K, and relaxed it. r²SCAN at 500 eV (PAW, Γ point, dipole correction) then relaxed it for up to 12 steps, towards 0.12 eV/Å. Atoms tagged 0 stayed where the potentials put them, and those tagged 2 moved as one body. The undoped stacks' and crystalline oxides' values were calculated beforehand in the DFT code, with the same PAW files. A threshold shift is the vacuum step of a blank, which is the same stack with a layer of HfO₂, less this stack's.", "check_against_measurements": "This method missed its check: for six elements, differences between mean shifts were 0.32 V off, where 0.25 was allowed and predicting no change gives 0.44. That supports a large change's direction, and not its size. The other quantities are unchecked. No measured shift was compared for Ca.", "limits": "There is no silicon channel, gate metal or fixed charge, and the layer was put at the interface by hand. The potentials have no explicit long-range electrostatics. PET-MAD's energies favour large dipoles more than r²SCAN's do, so it probably exaggerates differences between layers. The slab's free faces can set its gap. The melt's height is fixed by an assumed volume for each oxide, which the added thickness mostly repeats.", "note": "This is one small glass. Its step scatters from glass to glass by 0.6 to 1.2 V, depending on the layer, so only the mean of many is a prediction. A state's shares are as the DFT code divides it among the atoms, and another division would give other shares.", "zero_of_the_shifts": "The blank only adds HfO₂ to HfO₂, which should shift nothing, yet its vacuum step lies 0.26 ± 0.05 V from that of the stack with no layer, for an unknown cause. So the zero of these shifts is unsure by about that much, and those from the blank were mostly more negative than the measured ones.", "threshold_shift_of_all_cells_V": {"mean": -0.811, "standard_error": 0.077, "cells": 128, "mean_from_the_stack_with_no_layer": -0.547}, "r2SCAN": {"vacuum_step_hafnia_less_silica_eV": -0.636, "slab_gap_eV": 4.054, "highest_filled_state_shares": {"Si": 0.04, "O": 0.94, "Hf": 0.0, "Ca": 0.02, "La": 0.0}, "lowest_empty_state_shares": {"Si": 0.0, "O": 0.39, "Hf": 0.6, "Ca": 0.0, "La": 0.0}, "threshold_shift_V": -0.892, "largest_force_left_eV_per_angstrom": 0.112, "dopants": {"Ca": {"effective_coordination_number": 4.84, "oxygen_bond_angstrom": 2.321, "share_of_its_oxygens_on_Si": 0.76, "share_of_its_oxygens_on_Hf": 0.38}, "La": {"effective_coordination_number": 6.86, "oxygen_bond_angstrom": 2.494, "share_of_its_oxygens_on_Si": 0.27, "share_of_its_oxygens_on_Hf": 0.8}}, "Si_O_Si_bridges": 39, "oxygens_on_one_Si": 17, "O_O_bonds": 0}, "structure_from_the_learned_potentials": {"cell_angstrom": [10.5, 10.5, 29.0], "elements": "Si O O O O O O O O O Si O Si O O Si Si Si O O O O Si O O O O O Si O O Si O O O Si Si O O O O O O O O Si O Si O O Si Si Si O Si Si Si Si O O Si O O Si O O O Si O O Si O O O Hf Hf Hf O O Hf Hf O O O O Hf O O O Hf O O Hf O O O Hf O O Hf Hf Hf O Hf O O O O Hf O Hf O O O Hf Hf O O O O Hf O Hf O Hf O O O O Hf O O O O O O O Hf O O O O Hf Hf Ca O O O O La O Ca Ca Ca O La O O Ca Ca O", "tags": "10111111100010110000100100100100111111000100100010111111100011001100011121121111111122221112121212122121122122222111212221212212122211211121122211111111111111111", "positions_angstrom": [[7.594, 4.157, 13.256], [1.604, 3.578, 8.669], [8.591, 3.736, 14.513], [0.037, 3.711, 10.999], [8.548, 5.029, 12.28], [8.864, 1.603, 9.715], [5.189, 9.008, 16.264], [3.996, 6.039, 10.776], [4.326, 8.713, 10.592], [5.848, 6.997, 9.032], [1.526, 3.075, 7.136], [8.261, 9.441, 5.405], [5.472, 9.797, 14.863], [1.726, 1.472, 7.071], [0.338, 7.657, 9.242], [2.778, 9.449, 13.408], [8.939, 3.014, 6.051], [4.393, 4.19, 7.078], [9.164, 0.213, 7.528], [5.529, 4.785, 6.02], [6.787, 3.035, 12.469], [5.599, 0.946, 6.234], [9.341, 0.075, 5.91], [2.455, 9.504, 14.922], [7.541, 5.536, 7.589], [2.897, 3.779, 6.472], [4.54, 9.145, 13.31], [0.413, 10.182, 5.648], [8.28, 0.438, 8.848], [10.479, 6.798, 13.755], [4.138, 5.215, 8.311], [7.196, 8.347, 6.037], [10.018, 7.986, 11.598], [8.689, 9.482, 9.682], [2.476, 0.277, 12.516], [2.334, 0.414, 10.885], [1.745, 8.448, 9.095], [0.596, 2.356, 16.127], [1.435, 9.415, 7.888], [3.192, 10.084, 6.0], [8.231, 4.339, 5.348], [1.35, 1.554, 10.413], [5.116, 2.912, 7.774], [6.744, 0.899, 8.563], [8.419, 6.884, 9.768], [7.1, 5.345, 6.03], [7.702, 2.66, 7.075], [7.386, 6.855, 8.533], [1.847, 9.468, 10.353], [7.171, 6.848, 5.349], [1.318, 3.178, 10.247], [4.266, 6.515, 9.254], [2.976, 5.174, 11.709], [6.613, 5.217, 14.04], [4.822, 10.146, 9.842], [9.49, 8.12, 10.031], [5.457, 8.816, 11.784], [1.708, 10.411, 6.632], [7.702, 8.119, 7.567], [9.097, 1.572, 5.259], [1.648, 3.606, 16.222], [2.104, 8.18, 12.689], [4.488, 10.1, 8.229], [6.295, 1.896, 7.372], [3.012, 7.48, 8.791], [3.824, 0.804, 10.349], [5.653, 8.899, 6.055], [4.717, 10.113, 6.62], [10.487, 3.394, 6.562], [2.652, 3.739, 11.036], [0.78, 7.266, 12.475], [6.257, 7.572, 12.275], [4.686, 5.998, 23.74], [6.328, 6.049, 20.077], [7.406, 4.558, 16.017], [6.124, 9.501, 22.214], [10.26, 2.399, 18.12], [3.555, 2.438, 19.672], [3.865, 4.752, 18.476], [10.248, 9.608, 18.442], [5.281, 6.076, 18.28], [8.87, 8.311, 17.554], [1.032, 8.028, 18.0], [1.092, 0.656, 18.079], [2.244, 6.0, 23.689], [0.874, 2.5, 22.209], [9.936, 9.5, 23.74], [5.01, 0.751, 21.923], [8.887, 6.072, 19.379], [7.642, 0.821, 19.581], [6.465, 7.892, 18.224], [10.259, 7.75, 21.926], [7.231, 7.946, 16.334], [5.011, 7.749, 21.927], [8.926, 2.579, 19.693], [10.26, 4.251, 21.924], [4.999, 9.496, 18.463], [2.244, 2.5, 23.682], [9.063, 0.741, 17.975], [8.79, 4.248, 23.317], [6.127, 2.5, 22.219], [7.847, 4.262, 19.573], [9.936, 5.999, 23.74], [7.85, 7.773, 19.692], [1.046, 9.516, 20.099], [5.01, 4.248, 21.926], [2.286, 0.747, 21.727], [3.127, 3.001, 15.99], [0.875, 6.0, 22.214], [2.244, 9.503, 23.687], [3.538, 4.247, 23.315], [7.495, 2.502, 23.696], [7.538, 4.245, 21.733], [6.946, 9.074, 14.598], [2.377, 4.092, 19.627], [2.284, 7.864, 19.592], [7.538, 0.755, 21.733], [8.9, 9.499, 19.923], [7.537, 7.749, 21.732], [4.685, 9.499, 23.738], [3.538, 0.748, 23.312], [1.307, 4.012, 17.851], [6.124, 5.998, 22.216], [6.589, 4.452, 18.025], [3.539, 7.748, 23.316], [7.495, 9.503, 23.687], [1.017, 2.487, 19.978], [2.288, 4.251, 21.728], [3.644, 4.944, 13.145], [8.789, 7.749, 23.316], [9.938, 2.498, 23.738], [10.259, 0.749, 21.922], [3.579, 9.537, 19.942], [6.047, 3.213, 15.773], [4.685, 2.497, 23.741], [6.45, 2.522, 20.031], [6.337, 9.515, 20.126], [2.495, 0.751, 19.595], [7.495, 6.001, 23.689], [9.026, 4.022, 17.47], [1.513, 5.993, 20.013], [2.287, 7.749, 21.732], [0.875, 9.5, 22.212], [8.79, 0.749, 23.317], [8.372, 3.441, 10.58], [6.109, 10.117, 10.948], [4.982, 0.779, 14.786], [8.424, 6.479, 15.709], [3.896, 7.556, 18.437], [5.044, 2.505, 17.712], [3.703, 0.469, 17.875], [2.367, 0.782, 16.087], [4.887, 2.891, 13.902], [0.063, 4.482, 13.34], [5.906, 6.289, 16.308], [10.359, 6.146, 17.127], [6.352, 0.512, 18.08], [1.153, 4.905, 15.439], [4.88, 6.518, 14.056], [8.278, 7.084, 13.171], [1.499, 5.946, 11.796]]}, "structure_after_r2SCAN": {"cell_angstrom": [10.5, 10.5, 29.0], "elements": "Si O O O O O O O O O Si O Si O O Si Si Si O O O O Si O O O O O Si O O Si O O O Si Si O O O O O O O O Si O Si O O Si Si Si O Si Si Si Si O O Si O O Si O O O Si O O Si O O O Hf Hf Hf O O Hf Hf O O O O Hf O O O Hf O O Hf O O O Hf O O Hf Hf Hf O Hf O O O O Hf O Hf O O O Hf Hf O O O O Hf O Hf O Hf O O O O Hf O O O O O O O Hf O O O O Hf Hf Ca O O O O La O Ca Ca Ca O La O O Ca Ca O", "tags": "10111111100010110000100100100100111111000100100010111111100011001100011121121111111122221112121212122121122122222111212221212212122211211121122211111111111111111", "positions_angstrom": [[7.618, 4.466, 13.198], [1.604, 3.578, 8.669], [8.606, 4.185, 14.492], [0.015, 3.816, 11.001], [8.585, 5.274, 12.188], [8.834, 1.626, 9.71], [5.095, 9.596, 16.171], [3.985, 6.088, 10.763], [4.303, 8.839, 10.633], [5.848, 6.997, 9.032], [1.526, 3.075, 7.136], [8.261, 9.441, 5.405], [5.303, 10.313, 14.736], [1.726, 1.472, 7.071], [0.341, 7.653, 9.221], [2.66, 9.702, 13.43], [8.939, 3.014, 6.051], [4.393, 4.19, 7.078], [9.164, 0.213, 7.528], [5.529, 4.785, 6.02], [6.874, 3.265, 12.466], [5.599, 0.946, 6.234], [9.341, 0.075, 5.91], [2.28, 9.886, 14.921], [7.541, 5.536, 7.589], [2.897, 3.779, 6.472], [4.429, 9.473, 13.312], [0.413, 10.182, 5.648], [8.28, 0.438, 8.848], [10.437, 7.06, 13.801], [4.138, 5.215, 8.311], [7.196, 8.347, 6.037], [10.049, 8.091, 11.567], [8.669, 9.492, 9.68], [2.328, 0.436, 12.441], [2.238, 0.49, 10.816], [1.744, 8.458, 9.098], [0.623, 3.027, 15.846], [1.435, 9.415, 7.888], [3.192, 10.084, 6.0], [8.231, 4.339, 5.348], [1.244, 1.622, 10.354], [5.116, 2.912, 7.774], [6.744, 0.899, 8.563], [8.425, 6.909, 9.761], [7.1, 5.345, 6.03], [7.702, 2.66, 7.075], [7.386, 6.855, 8.533], [1.805, 9.5, 10.343], [7.171, 6.848, 5.349], [1.28, 3.247, 10.248], [4.269, 6.526, 9.237], [2.941, 5.272, 11.709], [6.561, 5.512, 13.893], [4.759, 10.251, 9.838], [9.501, 8.141, 10.005], [5.388, 9.08, 11.845], [1.708, 10.411, 6.632], [7.702, 8.119, 7.567], [9.097, 1.572, 5.259], [1.734, 4.205, 16.081], [2.112, 8.324, 12.786], [4.488, 10.1, 8.229], [6.295, 1.896, 7.372], [3.031, 7.516, 8.797], [3.708, 0.899, 10.247], [5.653, 8.899, 6.055], [4.717, 10.113, 6.62], [10.487, 3.394, 6.562], [2.597, 3.83, 11.055], [0.786, 7.428, 12.51], [6.186, 7.857, 12.382], [4.569, 6.669, 23.574], [6.224, 6.722, 19.92], [7.369, 5.1, 15.93], [6.007, 10.172, 22.048], [10.192, 3.09, 17.91], [3.423, 3.088, 19.573], [3.814, 5.404, 18.371], [10.164, 10.264, 18.18], [5.211, 6.733, 18.101], [8.861, 9.05, 17.11], [0.953, 8.654, 17.8], [1.02, 1.321, 17.854], [2.127, 6.671, 23.523], [0.757, 3.171, 22.042], [9.819, 10.171, 23.574], [4.893, 1.422, 21.756], [8.798, 6.762, 19.265], [7.584, 1.489, 19.404], [6.447, 8.522, 18.029], [10.142, 8.421, 21.76], [7.159, 8.592, 16.12], [4.894, 8.42, 21.761], [8.836, 3.28, 19.464], [10.143, 4.922, 21.758], [4.918, 10.128, 18.338], [2.127, 3.172, 23.516], [8.998, 1.442, 17.792], [8.673, 4.92, 23.151], [6.01, 3.171, 22.052], [7.794, 4.976, 19.456], [9.819, 6.67, 23.574], [7.748, 8.419, 19.57], [0.924, 10.18, 19.9], [4.893, 4.92, 21.76], [2.168, 1.419, 21.56], [3.194, 3.549, 15.939], [0.758, 6.672, 22.048], [2.127, 10.175, 23.521], [3.421, 4.919, 23.148], [7.378, 3.174, 23.53], [7.421, 4.916, 21.567], [6.821, 9.768, 14.445], [2.276, 4.762, 19.468], [2.17, 8.516, 19.416], [7.42, 1.426, 21.567], [8.801, 10.136, 19.65], [7.42, 8.421, 21.566], [4.568, 10.17, 23.572], [3.421, 1.419, 23.146], [1.29, 4.64, 17.651], [6.007, 6.67, 22.05], [6.56, 5.122, 17.892], [3.422, 8.419, 23.15], [7.378, 10.174, 23.521], [0.892, 3.167, 19.787], [2.171, 4.922, 21.562], [3.628, 5.089, 13.131], [8.672, 8.42, 23.15], [9.821, 3.17, 23.571], [10.142, 1.42, 21.756], [3.466, 10.188, 19.793], [6.12, 3.64, 15.748], [4.568, 3.168, 23.574], [6.368, 3.178, 19.879], [6.239, 10.148, 19.973], [2.38, 1.393, 19.42], [7.378, 6.672, 23.523], [9.043, 4.754, 17.238], [1.433, 6.654, 19.867], [2.17, 8.42, 21.566], [0.758, 10.171, 22.046], [8.673, 1.42, 23.151], [8.379, 3.474, 10.612], [6.017, 10.352, 10.97], [4.653, 1.226, 14.579], [8.273, 7.065, 15.448], [3.84, 8.202, 18.328], [4.98, 3.156, 17.704], [3.638, 1.11, 17.747], [2.383, 1.344, 15.893], [4.962, 3.309, 13.882], [0.065, 4.627, 13.36], [5.8, 6.869, 16.116], [10.4, 6.875, 16.551], [6.29, 1.143, 17.948], [1.386, 5.515, 15.236], [4.776, 6.778, 14.003], [8.255, 7.32, 13.07], [1.486, 6.095, 11.841]]}, "run_times": ["melt and quench of 2 cells with the learned potential PET-MAD, 64 runs (161 atoms): 1,942 to 5,912 s each on 4 vCPUs (AMD EPYC, Intel Xeon).", "r²SCAN relaxation, 128 runs (161 atoms): 113 to 760 s each on 16 vCPUs (AMD EPYC, Intel Xeon).", "HSE06 single point, 4 runs (161 atoms): 579 to 783 s each on 16 vCPUs (AMD EPYC, Intel Xeon)."]}